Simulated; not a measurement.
{"formula": "Sc3Pt2CuIn3", "space_group": "P-62m", "property": "Bader charges", "method": {"name": "r²SCAN, with Bader's analysis of the density", "program": "our DFT code", "known_error": "In our tests on over 100 crystals, our DFT code's and VASP's mean charges of an element differed by 0.01 e in the median, and by about 0.3 e at most, in perchlorates, where our DFT code's match a calculation with all the electrons."}, "notes": ["A Bader charge is not an oxidation state: in a salt it's usually smaller, and in an alloy it also counts how the atoms share the space.", "Our own script averages the atoms' charges, and gives any maximum of the density on a bond between two like atoms of a non-metal or metalloid to those atoms.", "Electrons between the atoms, as in an electride, count as an atom's unless the density has a maximum there.", "The values leave out spin–orbit coupling."], "structure": {"cell": {"a": 7.584, "c": 3.4}, "sites": [["Sc", "3f", 0.4039, 0, 0], ["Pt", "2d", "1/3", "2/3", 0.5], ["Cu", "1a", 0, 0, 0], ["In", "3g", 0.7356, 0, 0.5]], "relaxed_in": "r²SCAN", "starting_structure": "a calculated one from the Open Quantum Materials Database"}, "values": {"mean_charges_e": {"Sc": 1.61, "Pt": -1.86, "Cu": -0.75, "In": -0.12}, "mean_basin_volumes_Å3": {"Sc": 11.2, "Pt": 27.1, "Cu": 16.9, "In": 21.6}}, "ground_state": {"method": "r²SCAN", "program": "our DFT code", "energy_above_hull_meV_per_atom": 0, "magnetic_order": "none"}, "run_times": {"this_property": ["Our DFT code, r²SCAN single point with Bader charges (9 atoms, 735 k-points): 42 s on 4 vCPUs (AMD EPYC)."]}}